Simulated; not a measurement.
{"material": "amorphous SiO₂/largely crystalline HfO₂ with an oxide layer of 50% Nb and 50% Zr", "family": "dipole layers between amorphous silica and largely crystalline hafnia", "design": {"dopant": "Nb", "codopant": "Zr", "share": 50}, "added_cations_1e14_per_cm2": {"Nb": 3.63, "Zr": 3.63}, "method": "Learned potentials made this structure. NEP89 quenched the two films, and PET-MAD relaxed them, and then, with every mass set to 25 u, melted the middle of the stack at 5000 K, held it at 3200 K for 4.5 ps, cooled it to 1400 K in 9 ps and then to 100 K, and relaxed it. r²SCAN at 500 eV (PAW, Γ point, dipole correction) then relaxed it for up to 12 steps, towards 0.12 eV/Å. Atoms tagged 0 stayed where the potentials put them, and those tagged 2 moved as one body. The undoped stacks' and crystalline oxides' values were calculated beforehand in the DFT code, with the same PAW files. A threshold shift is the vacuum step of a blank, which is the same stack with a layer of HfO₂, less this stack's.", "check_against_measurements": "This method missed its check: for six elements, differences between mean shifts were 0.32 V off, where 0.25 was allowed and predicting no change gives 0.44. That supports a large change's direction, and not its size. The other quantities are unchecked. No measured shift was compared for Nb. No measured shift was compared for Zr.", "limits": "There is no silicon channel, gate metal or fixed charge, and the layer was put at the interface by hand. The potentials have no explicit long-range electrostatics. PET-MAD's energies favour large dipoles more than r²SCAN's do, so it probably exaggerates differences between layers. The slab's free faces can set its gap. The melt's height is fixed by an assumed volume for each oxide, which the added thickness mostly repeats.", "note": "This is one small glass. Its step scatters from glass to glass by 0.6 to 1.2 V, depending on the layer, so only the mean of many is a prediction. A state's shares are as the DFT code divides it among the atoms, and another division would give other shares.", "zero_of_the_shifts": "The blank only adds HfO₂ to HfO₂, which should shift nothing, yet its vacuum step lies 0.26 ± 0.05 V from that of the stack with no layer, for an unknown cause. So the zero of these shifts is unsure by about that much, and those from the blank were mostly more negative than the measured ones. This layer's mean shift is negative from the blank and positive from the stack with no layer, so the calculation doesn't show which way it moves a threshold.", "threshold_shift_of_all_cells_V": {"mean": -0.132, "standard_error": 0.067, "cells": 126, "mean_from_the_stack_with_no_layer": 0.133}, "r2SCAN": {"vacuum_step_hafnia_less_silica_eV": -0.931, "slab_gap_eV": 3.393, "highest_filled_state_shares": {"O": 0.95, "Si": 0.0, "Hf": 0.05, "Zr": 0.0, "Nb": 0.0}, "lowest_empty_state_shares": {"O": 0.3, "Si": 0.0, "Hf": 0.01, "Zr": 0.06, "Nb": 0.63}, "threshold_shift_V": -0.965, "largest_force_left_eV_per_angstrom": 0.086, "dopants": {"Nb": {"effective_coordination_number": 4.98, "oxygen_bond_angstrom": 1.934, "share_of_its_oxygens_on_Si": 0.06, "share_of_its_oxygens_on_Hf": 0.71}, "Zr": {"effective_coordination_number": 4.88, "oxygen_bond_angstrom": 2.043, "share_of_its_oxygens_on_Si": 0.32, "share_of_its_oxygens_on_Hf": 0.63}}, "Si_O_Si_bridges": 43, "oxygens_on_one_Si": 10, "O_O_bonds": 0}, "structure_from_the_learned_potentials": {"cell_angstrom": [10.5, 10.5, 30.0], "elements": "O O O O Si Si O Si Si Si Si O O Si O O O O Si O O O Si O O O Si Si O Si Si Si Si O O O O Si O O O Si O Si O O O O Si O O O O O O Si Si O Si O O O O O Si O O O O Si O O Hf O O O O O O O O O O O O O O Hf O Hf O Hf O O Hf O O O O O Hf Hf O Hf O O O O O Hf O Hf Hf Hf O Hf O Hf O Hf O O O O O O Hf Hf Hf O Hf O O O Hf Hf Hf O O O O Hf Hf O O O O Zr O Nb Nb O Zr O O O Nb O O O O O Nb O O O Zr O O Zr", "tags": "11100110101111110100100100100100010101110111101110000011010011101010010111211112112221122211221212112121222222211222121212121112221211212112111211111111111111111111111111", "positions_angstrom": [[1.7, 3.375, 11.036], [3.819, 10.457, 11.114], [10.321, 4.907, 15.269], [1.158, 9.436, 7.533], [10.282, 9.322, 8.339], [9.951, 7.872, 13.474], [2.482, 9.718, 17.126], [3.871, 9.848, 6.847], [9.291, 3.874, 14.612], [7.702, 5.45, 6.799], [3.402, 0.44, 9.625], [2.537, 6.072, 17.181], [1.041, 6.044, 11.006], [1.492, 9.792, 12.94], [5.821, 8.945, 10.888], [9.486, 3.864, 12.962], [6.388, 6.367, 6.6], [2.964, 1.597, 14.678], [8.786, 3.986, 9.192], [4.925, 8.612, 6.677], [10.3, 4.429, 9.448], [4.45, 1.598, 9.169], [5.206, 7.167, 7.36], [8.309, 9.959, 11.894], [5.641, 7.363, 8.925], [8.546, 9.056, 5.759], [3.759, 8.687, 14.52], [4.771, 2.083, 7.656], [7.656, 3.997, 6.064], [1.212, 4.689, 10.135], [1.164, 9.407, 5.921], [3.706, 4.853, 8.256], [9.131, 0.048, 6.162], [4.664, 4.735, 9.576], [3.899, 6.18, 7.32], [10.056, 1.972, 11.078], [9.299, 10.493, 7.792], [8.901, 2.865, 11.829], [2.104, 2.185, 17.122], [0.846, 6.862, 13.512], [9.624, 7.906, 7.879], [8.991, 8.832, 10.942], [3.272, 6.254, 12.144], [7.534, 0.416, 12.988], [5.924, 0.283, 12.754], [0.422, 7.996, 5.513], [1.89, 1.065, 9.796], [6.27, 6.378, 11.315], [6.45, 7.61, 10.278], [3.931, 3.467, 7.424], [6.352, 2.299, 7.523], [4.395, 0.877, 6.612], [0.125, 0.099, 5.456], [2.744, 9.601, 5.663], [1.481, 0.794, 12.333], [1.165, 1.797, 11.066], [9.46, 7.758, 6.243], [7.967, 8.045, 9.981], [7.792, 2.586, 6.87], [8.871, 6.288, 6.023], [8.123, 3.655, 10.624], [7.828, 1.933, 12.536], [9.48, 2.412, 15.212], [8.246, 1.367, 5.88], [4.994, 9.737, 11.972], [8.867, 2.793, 8.081], [4.647, 3.614, 12.781], [2.251, 5.004, 8.954], [7.91, 5.144, 8.404], [1.807, 6.926, 12.113], [3.472, 9.816, 8.435], [10.199, 9.384, 9.972], [2.092, 2.471, 19.188], [8.559, 6.03, 20.883], [1.559, 9.461, 24.541], [4.454, 8.681, 13.07], [0.086, 0.275, 16.137], [7.478, 2.53, 17.102], [6.175, 7.708, 18.674], [6.802, 5.963, 24.544], [3.328, 9.394, 20.875], [3.399, 4.179, 18.958], [1.874, 7.711, 22.725], [9.617, 9.466, 24.492], [9.614, 5.97, 24.499], [8.503, 2.334, 20.83], [0.583, 5.943, 20.714], [5.654, 0.713, 24.113], [4.404, 4.22, 22.531], [8.246, 5.967, 23.022], [0.049, 9.394, 13.562], [7.431, 5.97, 19.181], [4.404, 0.714, 22.526], [7.13, 4.215, 22.728], [1.424, 6.052, 15.512], [7.129, 0.715, 22.728], [3.322, 5.994, 20.849], [4.36, 5.973, 24.489], [6.206, 4.198, 18.545], [0.924, 0.685, 18.934], [5.658, 4.215, 24.116], [4.795, 0.734, 20.434], [7.128, 7.715, 22.731], [4.694, 4.225, 20.41], [1.877, 0.713, 22.724], [9.656, 0.715, 22.538], [9.616, 2.465, 24.493], [6.803, 9.465, 24.544], [1.875, 4.217, 22.719], [2.992, 9.463, 23.008], [4.361, 9.466, 24.481], [9.985, 0.723, 20.383], [2.093, 9.519, 19.225], [0.412, 0.713, 24.119], [9.655, 4.217, 22.539], [5.654, 7.714, 24.117], [8.572, 4.148, 19.105], [0.412, 4.214, 24.12], [6.299, 0.754, 18.916], [0.409, 7.712, 24.122], [0.583, 9.495, 20.727], [1.558, 5.96, 24.542], [8.548, 9.509, 20.718], [1.559, 2.467, 24.535], [2.609, 4.491, 14.731], [3.361, 2.505, 20.909], [8.673, 0.91, 16.248], [2.995, 5.965, 23.011], [8.244, 9.465, 23.02], [4.361, 2.466, 24.48], [10.036, 4.205, 20.46], [6.803, 2.464, 24.54], [5.363, 5.787, 16.399], [3.437, 0.757, 19.063], [8.246, 2.464, 23.019], [10.062, 7.722, 20.445], [2.993, 2.466, 23.006], [5.918, 2.566, 20.495], [0.892, 4.222, 18.898], [9.657, 7.712, 22.538], [8.778, 7.627, 18.831], [2.06, 5.894, 19.199], [4.79, 7.726, 20.433], [4.404, 7.713, 22.528], [0.246, 7.424, 16.371], [5.855, 9.437, 20.571], [8.8, 7.57, 14.511], [8.852, 7.59, 16.554], [7.726, 4.323, 14.961], [3.833, 3.206, 14.454], [1.887, 0.661, 16.158], [8.075, 9.445, 17.017], [4.763, 5.136, 11.485], [3.582, 7.753, 18.826], [4.762, 8.91, 15.755], [1.061, 7.726, 19.031], [7.391, 2.461, 19.142], [1.889, 8.556, 11.915], [5.197, 3.245, 15.715], [2.471, 9.722, 14.275], [3.11, 7.272, 14.995], [7.844, 5.87, 17.113], [6.616, 4.34, 16.49], [5.86, 5.934, 20.524], [0.595, 2.454, 20.687], [7.876, 0.227, 14.541], [7.357, 9.46, 19.031], [8.759, 0.966, 18.677], [9.53, 7.674, 11.935], [4.229, 7.298, 16.912]]}, "structure_after_r2SCAN": {"cell_angstrom": [10.5, 10.5, 30.0], "elements": "O O O O Si Si O Si Si Si Si O O Si O O O O Si O O O Si O O O Si Si O Si Si Si Si O O O O Si O O O Si O Si O O O O Si O O O O O O Si Si O Si O O O O O Si O O O O Si O O Hf O O O O O O O O O O O O O O Hf O Hf O Hf O O Hf O O O O O Hf Hf O Hf O O O O O Hf O Hf Hf Hf O Hf O Hf O Hf O O O O O O Hf Hf Hf O Hf O O O Hf Hf Hf O O O O Hf Hf O O O O Zr O Nb Nb O Zr O O O Nb O O O O O Nb O O O Zr O O Zr", "tags": "11100110101111110100100100100100010101110111101110000011010011101010010111211112112221122211221212112121222222211222121212121112221211212112111211111111111111111111111111", "positions_angstrom": [[1.726, 3.374, 11.024], [3.886, 10.544, 11.122], [10.773, 4.829, 15.1], [1.158, 9.436, 7.533], [10.282, 9.322, 8.339], [10.161, 7.852, 13.452], [3.102, 9.654, 16.982], [3.871, 9.848, 6.847], [9.675, 3.873, 14.438], [7.702, 5.45, 6.799], [3.413, 0.443, 9.621], [3.06, 6.081, 17.026], [1.09, 6.072, 10.96], [1.655, 9.801, 12.888], [5.951, 9.174, 10.647], [9.669, 3.94, 12.783], [6.388, 6.367, 6.6], [3.49, 1.517, 14.585], [8.786, 3.986, 9.192], [4.925, 8.612, 6.677], [10.295, 4.428, 9.479], [4.45, 1.598, 9.169], [5.206, 7.167, 7.36], [8.424, 9.969, 11.886], [5.641, 7.363, 8.925], [8.546, 9.056, 5.759], [4.037, 8.676, 14.277], [4.771, 2.083, 7.656], [7.656, 3.997, 6.064], [1.224, 4.688, 10.139], [1.164, 9.407, 5.921], [3.706, 4.853, 8.256], [9.131, 0.048, 6.162], [4.705, 4.754, 9.548], [3.899, 6.18, 7.32], [10.091, 1.948, 11.013], [9.299, 10.493, 7.792], [8.977, 2.874, 11.78], [2.886, 2.234, 16.996], [1.056, 6.864, 13.449], [9.624, 7.906, 7.879], [9.078, 8.821, 10.948], [3.364, 6.219, 12.052], [7.684, 0.429, 12.994], [6.069, 0.28, 12.76], [0.422, 7.996, 5.513], [1.904, 1.052, 9.781], [6.289, 6.557, 11.325], [6.497, 7.725, 10.224], [3.931, 3.467, 7.424], [6.352, 2.299, 7.523], [4.395, 0.877, 6.612], [0.125, 0.099, 5.456], [2.744, 9.601, 5.663], [1.548, 0.818, 12.323], [1.2, 1.798, 11.052], [9.46, 7.758, 6.243], [8.052, 8.035, 9.984], [7.792, 2.586, 6.87], [8.871, 6.288, 6.023], [8.107, 3.625, 10.608], [7.946, 1.964, 12.57], [9.867, 2.354, 14.874], [8.246, 1.367, 5.88], [5.148, 9.828, 11.845], [8.867, 2.793, 8.081], [5.01, 3.677, 12.795], [2.251, 5.004, 8.954], [7.91, 5.144, 8.404], [1.928, 6.946, 12.014], [3.472, 9.816, 8.435], [10.264, 9.383, 9.964], [2.933, 2.485, 19.059], [9.454, 6.026, 20.786], [2.489, 9.478, 24.441], [4.637, 8.628, 12.793], [0.653, 0.441, 16.046], [8.152, 2.56, 17.028], [7.085, 7.745, 18.742], [7.731, 5.979, 24.443], [4.203, 9.4, 20.744], [4.204, 4.205, 18.838], [2.803, 7.727, 22.624], [10.547, 9.482, 24.391], [10.543, 5.987, 24.398], [9.396, 2.372, 20.744], [1.446, 5.938, 20.607], [6.584, 0.73, 24.012], [5.334, 4.237, 22.431], [9.176, 5.983, 22.922], [0.247, 9.375, 13.565], [8.237, 5.987, 19.152], [5.334, 0.73, 22.426], [8.059, 4.232, 22.628], [1.844, 6.009, 15.392], [8.058, 0.731, 22.627], [4.191, 6.026, 20.719], [5.29, 5.99, 24.389], [6.938, 4.236, 18.518], [1.725, 0.69, 18.757], [6.588, 4.231, 24.015], [5.614, 0.75, 20.318], [8.058, 7.731, 22.63], [5.529, 4.25, 20.295], [2.807, 0.73, 22.624], [10.586, 0.731, 22.437], [10.545, 2.481, 24.392], [7.732, 9.481, 24.444], [2.804, 4.234, 22.618], [3.922, 9.479, 22.908], [5.29, 9.482, 24.381], [10.849, 0.743, 20.275], [2.92, 9.531, 19.113], [1.341, 0.729, 24.018], [10.585, 4.234, 22.438], [6.583, 7.73, 24.016], [9.363, 4.146, 18.997], [1.342, 4.23, 24.019], [7.071, 0.773, 18.818], [1.339, 7.728, 24.022], [1.459, 9.525, 20.611], [2.488, 5.976, 24.442], [9.44, 9.53, 20.656], [2.488, 2.483, 24.435], [3.061, 4.432, 14.706], [4.244, 2.513, 20.778], [9.171, 0.948, 16.085], [3.924, 5.981, 22.91], [9.174, 9.481, 22.92], [5.291, 2.482, 24.38], [10.864, 4.203, 20.344], [7.732, 2.481, 24.439], [5.948, 5.912, 16.34], [4.246, 0.754, 18.926], [9.176, 2.481, 22.918], [10.925, 7.733, 20.337], [3.923, 2.482, 22.906], [6.79, 2.584, 20.425], [1.686, 4.221, 18.778], [10.586, 7.728, 22.438], [9.608, 7.64, 18.748], [2.862, 5.882, 19.096], [5.634, 7.744, 20.306], [5.333, 7.73, 22.428], [0.758, 7.439, 16.236], [6.705, 9.482, 20.533], [9.074, 7.519, 14.54], [9.383, 7.625, 16.538], [8.164, 4.35, 14.914], [4.314, 3.172, 14.487], [2.468, 0.673, 16.131], [8.704, 9.512, 16.962], [4.917, 5.169, 11.45], [4.425, 7.762, 18.642], [5.147, 8.9, 15.41], [1.897, 7.734, 18.932], [8.216, 2.472, 19.07], [2.002, 8.578, 11.818], [5.695, 3.321, 15.745], [2.736, 9.71, 14.139], [3.437, 7.252, 14.781], [8.46, 5.866, 17.07], [7.14, 4.408, 16.483], [6.71, 5.94, 20.498], [1.474, 2.456, 20.564], [8.128, 0.236, 14.521], [8.178, 9.512, 19.03], [9.524, 0.984, 18.629], [9.643, 7.681, 11.94], [4.648, 7.345, 16.649]]}, "run_times": ["melt and quench of 2 cells with the learned potential PET-MAD, 64 runs (170 atoms): 2,002 to 7,638 s each on 4 vCPUs (AMD EPYC, Intel Xeon).", "r²SCAN relaxation, 128 runs (170 atoms): 120 to 1,322 s each on 16 vCPUs (AMD EPYC, Intel Xeon).", "HSE06 single point, 4 runs (170 atoms): 693 to 792 s each on 16 vCPUs (AMD EPYC)."]}